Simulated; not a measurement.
{"molecule": "GaMe2Ph", "what": "The cross section and rate for the ionisation of dimethyl(phenyl)gallium by electrons, with its polarisability, in the gas", "formula": "C8H11Ga", "ligands": {"Me": "methyl", "Ph": "phenyl"}, "about": "Each species is calculated as one molecule in vacuum, in its lowest form found. Molecules are chosen to fill series, and some have never been made.", "series": ["The ions of MMe2Ph, in the gas", "The ions of GaPhX2, in the gas", "The ions of GaMe2X, in the gas"], "method": {"structure": "The lowest form found of the neutral, a singlet, from starts that the learned potential OrbMol-v2 proposed. It was relaxed in ωB97X-D3(BJ), in PySCF.", "cross_section": "The binary-encounter-Bethe (BEB) model of Kim and Rudd (Phys. Rev. A 50, 3954), a formula with no fitted constant, on the binding and kinetic energies of Hartree–Fock orbitals from PySCF 2.15.1. Those are in def2-TZVP. The level with the largest share (100%) of the orbital that ωB97X-D3(BJ)'s ion lacks is moved to ωB97M-V's vertical ionisation energy, as is any that lies above that, and the others keep Hartree–Fock's energies, which are often too deep. The rates depend strongly on those levels, so they're rougher than the peak. It's the total over all the ions that a collision gives, but leaves out excitation followed by autoionisation. Orbitals of like energies are listed together. Atoms beyond Ne have that basis uncontracted, and SBKJC core potentials, after Huo and Kim (Chem. Phys. Lett. 319, 576). Ionisation from those cores is left out.", "on_G₀W₀'s_levels": "The same sum, on ωB97X-D3(BJ)'s orbitals in that basis, with their binding energies from PySCF's G₀W₀ (density-fitted, by analytic continuation), and with no level moved. Each estimates a band of the photoelectron spectrum, without spin–orbit coupling, though beyond about 20 eV a real band often breaks up into satellites. Levels that DFT puts deeper than 40 eV only keep DFT's energies, and are marked so. A level's make-up is Löwdin's, in the free atoms' orbitals.", "dipole_and_polarisability": "ωB97M-V without its VV10 term, in PySCF, with all electrons in x2c-TZVPPall and diffuse functions. The polarisability is the electronic part alone, from the dipole in small static fields."}, "checks_against_measurements": ["On 13 measured peak cross sections of main-group molecules (etchants, CO2 and halides of Si, Ga, Ge and Sn), BEB on Hartree–Fock's levels is off by a mean of 1.54 Å² (20.6%), and it misses the limits that were set beforehand (20% in values, 50% in their differences, and 85% of those with the right sign). Its mean signed error is -9.8%, and its largest is 3.71 Å². Its differences between related molecules are 38% off, and 10 of the 11 that are clearly not zero have the right sign. On those 13, BEB on G₀W₀'s levels is off by 22.7%, and misses the limits too. On 7 more (alcohols, oxides of nitrogen and C2H2), which are too few to judge, the two are off by 12.5% and 20.6%, or 16.1% and 19.5% with a rough value for SiMe4.", "The rates, and the cross sections away from the peak, aren't checked.", "On 240 measured photoelectron bands up to 20 eV, of 50 small closed-shell molecules with no metal (matched in order), G₀W₀ is off by a mean of 0.24 eV (1.6%) and at most 1.0 eV, which passes the limit of 3% that was set beforehand. On 58 measured first bands of closed shells, many with heavy atoms, G₀W₀ is off by a mean of 0.15 eV (1.3%) and at most 0.5 eV, which passes the limit of 3% that was set beforehand. Radicals' aren't checked.", "On 16 measured polarisabilities (of hydrides, halides, three metallocenes and OsO4), ωB97M-V is off by a mean of 0.31 Å³ (3.6%), which passes the limit of 6% that was set beforehand, as do its trends. It had no case like this one, so this counts as unchecked."], "doubts": ["Some of these results are doubtful; see the notes after them."], "vertical_ionisation_energy_eV": {"ωB97M-V": 8.99, "PBE0-D3(BJ)": 8.92, "r²SCAN-D4": 8.7, "B2GP-PLYP-D3(BJ)": 9.06, "CCSD(T)": 9.15}, "Hartree–Fock_orbitals_[binding_eV,kinetic_eV,electrons]": [[9.0, 27.6, 4, "moved to the ionisation energy"], [10.5, 34.6, 2], [10.5, 40.8, 2], [13.2, 37.4, 2], [13.5, 23.8, 2], [13.8, 33.2, 2], [14.5, 25.8, 6], [14.8, 25.5, 2], [15.6, 31.1, 4], [16.7, 39.6, 2], [16.9, 34.2, 2], [18.9, 25.8, 2], [22.0, 39.7, 4], [24.8, 37.3, 4], [27.3, 43.8, 4], [30.9, 129.8, 2], [31.2, 289.0, 2], [31.2, 339.4, 8], [122.4, 166.8, 6], [178.3, 88.6, 2], [305.4, 435.9, 16]], "BEB_cross_section_Å²": {"10 eV": 0.376, "12 eV": 1.45, "15 eV": 3.44, "20 eV": 8.08, "30 eV": 14.7, "50 eV": 20.3, "70 eV": 21.4, "100 eV": 20.8, "200 eV": 16.6, "500 eV": 9.88, "1000 eV": 6.07}, "its_peak": {"eV": 74, "Å²": 21.4}, "BEB_rate_coefficient_for_Maxwellian_electrons_m³_per_s": {"kT = 2 eV": {"value": 7.1e-16, "with_the_methods'_highest_and_lowest_ionisation_energies": [6.6e-16, 8.2e-16]}, "kT = 3 eV": {"value": 5.1e-15, "with_the_methods'_highest_and_lowest_ionisation_energies": [4.9e-15, 5.6e-15]}, "kT = 5 eV": {"value": 3e-14, "with_the_methods'_highest_and_lowest_ionisation_energies": [3e-14, 3.2e-14]}, "kT = 10 eV": {"value": 1.5e-13, "with_the_methods'_highest_and_lowest_ionisation_energies": [1.5e-13, 1.6e-13]}}, "on_G₀W₀'s_levels": {"G₀W₀_levels_[binding_eV,kinetic_eV,electrons,make-up]": [[9.1, 29.9, 4, "97% C 2p"], [9.6, 43.4, 2, "71% C 2p"], [9.9, 37.2, 2, "73% C 2p"], [12.0, 38.0, 2, "69% C 2p, 29% H 1s"], [12.4, 25.6, 2, "93% C 2p"], [12.8, 35.7, 2, "67% C 2p, 22% H 1s"], [13.8, 26.5, 8, "59% C 2p, 36% H 1s"], [14.2, 31.7, 4, "70% C 2p"], [14.8, 40.0, 2, "95% C 2p"], [15.3, 35.2, 2, "39% C 2p, 36% H 1s"], [17.0, 26.5, 2, "62% C 2p, 25% H 1s"], [19.3, 41.3, 4, "52% C 2p, 30% C 2s"], [21.8, 49.2, 4, "48% C 2s, 36% H 1s"], [23.1, 68.9, 2, "54% C 2s, 26% C 2p"], [23.4, 45.3, 2, "59% C 2s, 26% C 2p"], [25.3, 328.3, 6, "93% Ga 3d"], [25.4, 353.5, 4, "100% Ga 3d"], [26.1, 41.3, 2, "71% C 2s"], [104.6, 165.6, 6, "100% Ga 3p", "DFT's"], [155.4, 87.9, 2, "99% Ga 3s", "DFT's"], [279.4, 435.4, 16, "99% C 1s", "DFT's"]], "BEB_cross_section_Å²": {"10 eV": 0.371, "12 eV": 1.58, "15 eV": 4.22, "20 eV": 9.59, "30 eV": 17.1, "50 eV": 23.0, "70 eV": 24.1, "100 eV": 23.3, "200 eV": 18.5, "500 eV": 11.0, "1000 eV": 6.74}, "its_peak": {"eV": 72, "Å²": 24.1}, "BEB_rate_coefficient_for_Maxwellian_electrons_m³_per_s": {"kT = 2 eV": 8.2e-16, "kT = 3 eV": 6e-15, "kT = 5 eV": 3.6e-14, "kT = 10 eV": 1.8e-13}, "agreement": "Its first level, at 9.10 eV, is 1% above ωB97M-V's vertical ionisation energy. Its peak is 12% above that on Hartree–Fock's levels, and its rate at kT = 3 eV is 17% above theirs."}, "in_ωB97M-V": {"dipole_moment_D": 0.03, "mean_polarisability_Å³": 18.5}, "atoms_in_ωB97X-D3(BJ)_Å": "Ga 0.000 0.000 0.000; C 0.274 0.310 1.925; H 1.259 0.772 2.105; H 0.270 -0.648 2.471; H -0.497 0.959 2.366; C -1.514 0.727 -1.026; H -2.231 1.275 -0.397; H -2.057 -0.081 -1.545; H -1.149 1.415 -1.808; C 1.187 -1.358 -2.329; C 2.123 -2.137 -3.013; C 3.213 -2.676 -2.326; C 3.365 -2.431 -0.959; C 2.425 -1.648 -0.285; C 1.318 -1.097 -0.953; H 0.336 -0.944 -2.881; H 2.003 -2.327 -4.084; H 3.948 -3.289 -2.857; H 4.219 -2.852 -0.419; H 2.558 -1.465 0.787", "notes_on_the_results": {"doubts": ["In r²SCAN-D4, GaMe2Ph⁺ at the neutral's structure slid away from the electronic state that it started in."]}, "run_times": ["ωB97X-D3(BJ) relaxations of a neutral species, with its vibrations, and its single points in four functionals and with spin–orbit coupling, and its ions at that structure, its Hartree–Fock orbitals and its dipole in small fields, in PySCF (20 atoms): 1,593 s on 8 vCPUs (AMD EPYC).", "ωB97X-D3(BJ) single points of a neutral and its cation, with the neutral's Hartree–Fock orbitals and G0W0 levels, in PySCF (20 atoms): 381 s on 8 vCPUs (AMD EPYC)."]}